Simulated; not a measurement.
{"formula": "Bi4CoFe3O12", "space_group": "P1", "property": "Bader charges", "method": {"name": "r²SCAN+U (U = 2.3 eV on Co and 2.5 eV on Fe), with Bader's analysis of the density", "program": "our DFT code", "known_error": "In our tests on over 100 crystals, our DFT code's and VASP's mean charges of an element differed by 0.01 e in the median, and by about 0.3 e at most, in perchlorates, where our DFT code's match a calculation with all the electrons."}, "notes": ["Sites are numbered by element in the order of the structure's list, and are given only where an element's atoms differ by 0.05 e or more.", "A Bader charge is not an oxidation state: in a salt it's usually smaller, and in an alloy it also counts how the atoms share the space.", "Our own script averages the atoms' charges, and gives any maximum of the density on a bond between two like atoms of a non-metal or metalloid to those atoms.", "The values leave out spin–orbit coupling.", "The remaining notes are on the crystal's structure and ground state.", "In our tests on oxides, the gap in r²SCAN with a U missed measured ones by 0.5 eV on average, and was about as often too wide as too narrow.", "r²SCAN+U can choose the wrong magnetic order, or give one to a crystal that really has none."], "structure": {"cell": {"a": 5.619, "b": 5.575, "c": 9.668, "alpha": 89.57, "beta": 72.93, "gamma": 60.64}, "sites": [["Bi", "1a", 0, 0, 0], ["Bi", "1a", -0.0147, 0.5096, 0.5091], ["Bi", "1a", 0.4948, 0.2516, 0.7533], ["Bi", "1a", 0.4932, 0.7511, 0.2515], ["Co", "1a", 0.1567, 0.9204, 0.6416], ["Fe", "1a", 0.1558, 0.421, 0.1454], ["Fe", "1a", 0.661, 0.6697, 0.8926], ["Fe", "1a", 0.6531, 0.1712, 0.3932], ["O", "1a", 0.3515, 0.5596, 0.9935], ["O", "1a", 0.3609, 0.8838, 0.7857], ["O", "1a", 0.3432, 0.0462, 0.4931], ["O", "1a", 0.3559, 0.0297, 0.0545], ["O", "1a", 0.3491, 0.5162, 0.5606], ["O", "1a", 0.347, 0.3896, 0.2908], ["O", "1a", 0.8562, 0.341, 0.7414], ["O", "1a", 0.8529, 0.5099, 0.0371], ["O", "1a", 0.8468, 0.8443, 0.2417], ["O", "1a", 0.8471, 0.3713, 0.3065], ["O", "1a", 0.8459, 1, 0.5373], ["O", "1a", 0.8638, 0.8662, 0.803]], "relaxed_in": "r²SCAN+U (U = 2.3 eV on Co and 2.5 eV on Fe)", "starting_structure": "a calculated one from the Alexandria database"}, "values": {"mean_charges_e": {"Bi": 1.95, "Co": 1.7, "Fe": 1.9, "O": -1.27}, "charges_of_unlike_sites_e": {"O1": -1.28, "O2": -1.26, "O3": -1.22, "O4": -1.28, "O5": -1.25, "O6": -1.28, "O7": -1.26, "O8": -1.28, "O9": -1.28, "O10": -1.28, "O11": -1.26, "O12": -1.26}, "mean_basin_volumes_Å3": {"Bi": 17.7, "Co": 7.8, "Fe": 7.6, "O": 12.3}}, "ground_state": {"method": "r²SCAN+U", "program": "our DFT code", "energy_above_hull_meV_per_atom": 26, "magnetic_order": "ferrimagnetic", "kind_of_order_is_decided_in_this_method": false}, "run_times": {"this_property": ["Our DFT code, r²SCAN+U single point with Bader charges (20 atoms, 168 k-points, spin-polarised): 2.1 min on 16 vCPUs (AMD EPYC)."]}}